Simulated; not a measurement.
{"film": "amorphous In–Ga–Zn oxide (In:Ga:Zn = 3:1:2)", "atoms_in_a_cell": {"In": 36, "Ga": 12, "Zn": 24, "O": 96}, "method": "Plane-wave PAW calculations in our DFT code, on periodic amorphous cells of about 72 metal atoms, which a learned potential quenched and r²SCAN relaxed. The other methods are single points there, and the nuclei are at rest. DD-PBE0 has 1/ε∞ of exact exchange, and HISS is a double range-separated hybrid. DD-RSH-CAM has Thomas and Fermi's range here, counting the d shells, which isn't fitted to ε(q) as the published method's is. In the gaps that share is 0.26 and that range 1.28 Å⁻¹, while for ε∞ DD-PBE0's share is 1.11 over r²SCAN's ε∞ of the cell. The structures are from the one k-point (¼, ¼, ¼), and the levels and masses from a 2×2×2 mesh that includes Γ. Permittivities are by perturbation theory, with the field on a shifted 2×2×2 mesh. The middle of the smooth cutoff is at 540 eV, or 510 in the hybrids and 570 in TASK, and the ageing's trials were at 330.", "film's_making": "The film is modelled by 7 cubic, periodic and stoichiometric cells of 168 atoms, with no surface and no hydrogen of their own. A learned potential cooled each from a melt, at 10 K/ps from 1,900 to 700 K, at no pressure. 1 more of this film's cells was dropped for beginning to crystallise. r²SCAN relaxed the cells to zero pressure, though a cube keeps a shear stress of about 1 GPa, and aged them: it put a vacancy (neutral, and +2) or a proton at each O, or a hydride beside each metal atom, relaxed, undid that and relaxed again, and kept any form that was over 0.04 eV lower with no O–O or metal–metal bond. A wider search can still find lower ones. A sputtered or ALD film isn't made so, and its structure may differ.", "definitions": "The gap is from the highest filled level to the lowest empty one. The former is a localised tail state, so it isn't a Tauc gap. An edge's zero is the electrostatic potential within 0.5 Å of the O nuclei, less the free atom's, as a mean. It depends on the PAW datasets, so only changes between films in one method mean anything. Those aren't band offsets, since the zero moves with O's neighbours, as a core level does. The mass is the mean of three at the conduction band's minimum, with no carriers. The ions' part is harmonic and at fixed strain, and one soft mode can raise it greatly, so a film's is its cells' median. A metal atom is bonded to each O within 2.65 Å for In, 2.4 for Ga and 2.5 for Zn. The number of atoms that a state is spread over is the inverse of the sum of their shares' squares. Bragg strength is the mean of the three largest |⟨exp(ik·r)⟩|², and crystal-like atoms are counted by Steinhardt's q₆, each for the more ordered of the cations and the anions. A cell that passed 0.35 or 25% was dropped.", "known_errors": "In one cell of InGaZnO₄, Γ alone gave gaps within 0.05 eV (1.1%) of this mesh's in r²SCAN, TASK, HSE06, PBE0, DD-RSH-CAM and G₀W₀, and finer meshes raised r²SCAN's ε∞ by 0.4%. G₀W₀'s gap there, at Γ, was 21% wider from HSE06 than from r²SCAN. Before any ageing, eight cells of InGaZnO₄ that were three times as large had mean gaps at Γ 11 ± 4% narrower in r²SCAN and 7 ± 2% in HSE06 than eight of this size (with standard errors). So the gap isn't converged in size, probably since a larger cell holds a deeper tail state. In r²SCAN those cells were 1.3 ± 0.8% denser, and their mean bonds 0.1 to 0.2% longer. For ten cells drawn at random across the films, r²SCAN in VASP (at 600 eV, with its own PAW datasets) gave gaps at Γ 1.2 to 2.7% narrower than our DFT code's, and pressures of 0.8 to 1.1 GPa, which our DFT code's stiffnesses turn into 0.8 to 1.2% more volume. With harder datasets, at 750 eV and Γ alone, one of them had −0.6 GPa.", "lab_check": "Against measured films, r²SCAN's densities of InGaZnO₄, In₂O₃ and Ga₂O₃ were 2.3% off and the peaks of six bond lengths 0.9% (root mean squares), within our bars of 5 and 2%. Ten measured gaps, of eight compositions from In:Ga:Zn 1:0:1 to Ga₂O₃, were compared with the nearest of ours. On average HSE06's were 21% too narrow, which misses our bar of 15%, r²SCAN's 56%, TASK's 25% and those of G₀W₀ on r²SCAN 6%, while HISS's were 8% too wide, DD-PBE0's 9% and DD-RSH-CAM's 34%. A measured gap is an extrapolated onset, which leaves out the tail states that set these. HSE06's changes with composition were off by 18% of the measured changes (0.14 eV), within our bar of 50%. With no bar set, for InGaZnO₄ and Ga₂O₃ the root of DD-PBE0's ε∞ was 3 to 5% under the refractive index at 620 to 980 nm, and that ε∞ with the ions' part was 1 and 10% over the static permittivity. The masses and edges weren't checked.", "cell": 7, "structure_in_r²SCAN": {"cube's_side_Å": 12.8884, "positions_Å": ["In 5.649 5.837 6.750", "In 6.911 4.229 4.292", "In 7.113 8.478 8.069", "In 9.180 5.084 0.235", "In 1.033 9.419 8.043", "In 11.486 0.347 9.824", "In 9.001 8.374 12.610", "In 5.747 0.826 4.078", "In 0.745 2.521 10.918", "In 1.546 8.751 4.983", "In 12.537 12.029 6.756", "In 10.306 3.704 3.783", "In 3.964 10.388 3.141", "In 1.336 5.574 0.008", "In 1.306 4.602 3.793", "In 2.088 5.973 6.702", "In 8.448 11.094 3.456", "In 0.735 11.720 3.492", "In 3.833 6.712 3.622", "In 10.513 2.034 0.024", "In 0.314 2.419 1.555", "In 6.718 8.351 4.794", "In 6.495 3.039 0.531", "In 11.453 10.211 10.121", "In 2.717 1.166 8.642", "In 6.723 5.740 10.724", "In 12.093 8.022 12.459", "In 0.958 1.769 5.391", "In 0.602 12.351 0.154", "In 2.952 11.966 6.242", "In 11.081 9.387 4.477", "In 10.225 3.811 10.053", "In 9.047 6.999 3.289", "In 11.765 6.043 2.047", "In 1.406 9.060 1.631", "In 6.437 9.139 1.479", "Ga 7.894 3.539 8.137", "Ga 8.420 1.376 1.947", "Ga 5.623 2.506 10.093", "Ga 9.759 7.172 9.851", "Ga 3.789 10.388 9.330", "Ga 5.652 1.491 7.033", "Ga 5.697 12.257 1.440", "Ga 4.196 7.431 12.872", "Ga 8.322 11.433 12.846", "Ga 10.824 2.161 6.964", "Ga 0.397 3.685 8.162", "Ga 6.669 11.549 6.391", "Zn 3.494 1.182 0.140", "Zn 6.547 6.050 1.692", "Zn 3.792 3.332 5.593", "Zn 3.234 4.738 9.320", "Zn 2.103 7.996 10.935", "Zn 6.165 9.310 11.030", "Zn 8.295 1.063 11.387", "Zn 4.236 3.633 2.426", "Zn 3.804 4.136 12.056", "Zn 3.545 10.698 12.557", "Zn 5.440 12.592 11.018", "Zn 9.704 11.749 7.473", "Zn 1.267 11.698 10.222", "Zn 11.108 0.463 3.309", "Zn 8.497 1.357 4.881", "Zn 4.218 8.947 6.525", "Zn 8.829 6.120 6.660", "Zn 12.671 6.529 9.438", "Zn 8.050 11.351 9.584", "Zn 10.935 8.639 7.376", "Zn 11.561 6.416 5.074", "Zn 2.885 1.019 2.967", "Zn 4.446 7.314 9.420", "Zn 11.204 10.775 1.383", "O 2.127 11.012 2.035", "O 3.957 2.114 7.136", "O 6.176 6.628 8.836", "O 6.087 4.226 2.280", "O 7.461 4.588 6.709", "O 4.813 10.453 1.109", "O 12.839 11.183 8.745", "O 4.923 4.211 10.419", "O 1.087 10.580 6.245", "O 1.926 3.861 5.719", "O 5.357 7.530 11.402", "O 9.355 7.667 8.084", "O 11.150 2.235 2.208", "O 6.392 9.760 6.458", "O 0.275 4.517 1.472", "O 2.214 0.002 4.463", "O 7.081 5.096 12.761", "O 7.318 9.667 12.525", "O 9.182 0.340 3.247", "O 7.260 7.220 6.439", "O 10.246 2.106 5.254", "O 8.339 2.922 3.580", "O 12.347 12.396 1.887", "O 8.734 9.030 4.246", "O 3.165 11.830 8.389", "O 0.482 7.187 1.181", "O 6.028 9.711 3.433", "O 11.066 0.439 7.677", "O 3.018 5.070 2.701", "O 7.459 12.177 11.248", "O 12.170 3.105 9.557", "O 1.448 0.511 6.996", "O 9.799 5.175 2.262", "O 2.113 9.670 9.857", "O 3.517 10.227 5.223", "O 1.768 6.561 4.715", "O 11.051 7.574 3.319", "O 7.108 6.357 3.739", "O 12.579 1.568 12.569", "O 12.254 8.473 8.884", "O 8.609 2.858 0.795", "O 1.995 3.212 9.073", "O 12.233 11.816 11.289", "O 10.540 6.897 0.369", "O 12.387 0.081 4.788", "O 10.890 5.782 9.642", "O 3.831 5.325 7.562", "O 5.085 7.393 1.626", "O 0.224 9.668 3.629", "O 2.244 8.133 6.918", "O 0.503 5.503 7.962", "O 7.359 12.255 4.814", "O 4.159 2.240 3.835", "O 4.665 9.026 8.440", "O 10.609 4.009 12.122", "O 4.769 7.460 5.350", "O 4.585 12.436 2.949", "O 9.667 3.038 8.067", "O 1.875 3.714 12.053", "O 9.066 0.345 0.340", "O 5.045 4.708 5.046", "O 4.771 10.716 10.839", "O 5.158 12.666 6.358", "O 10.829 10.508 6.493", "O 9.793 10.332 0.171", "O 10.057 1.602 10.771", "O 6.723 2.137 11.502", "O 9.752 5.646 5.080", "O 0.900 0.750 9.848", "O 2.243 11.941 11.896", "O 2.802 6.569 9.856", "O 7.547 9.521 9.706", "O 12.523 2.816 6.743", "O 7.376 11.372 1.624", "O 6.565 1.140 2.024", "O 10.565 8.543 10.979", "O 6.574 2.239 8.476", "O 12.694 9.826 0.431", "O 8.089 4.354 9.782", "O 10.021 11.550 9.467", "O 12.125 4.922 3.972", "O 10.507 10.893 3.200", "O 0.477 6.864 11.291", "O 4.920 0.002 12.823", "O 12.054 8.053 5.888", "O 1.950 1.040 1.226", "O 2.820 8.709 12.691", "O 7.832 12.056 7.725", "O 6.686 2.006 5.558", "O 7.981 7.606 1.458", "O 2.830 8.522 3.140", "O 4.373 2.889 0.527", "O 8.483 6.880 11.149", "O 1.159 2.490 3.453", "O 4.385 1.133 10.061", "O 3.357 5.846 12.780"], "greatest_shear_stress_from_being_held_cubic_GPa": 1.5}, "network_in_r²SCAN": {"percent_of_atoms_by_their_number_of_bonds": {"In": {"5": 36, "6": 61, "7": 3}, "Ga": {"4": 75, "5": 25}, "Zn": {"3": 4, "4": 75, "5": 21}, "O": {"3": 30, "4": 70}}, "bonds'_quartiles_Å": {"In–O": [2.121, 2.169, 2.246], "Ga–O": [1.832, 1.871, 1.896], "Zn–O": [1.941, 1.984, 2.049]}, "percent_of_linked_polyhedra_that_share": {"a corner": 76, "an edge": 24, "a face": 0}, "radius_of_a_cell's_widest_void_to_the_nuclei_Å": 2.5, "Bragg_strength": 0.19, "percent_of_crystal-like_atoms": 4, "mean_Bader_charges_e": {"In": 1.93, "Ga": 1.93, "Zn": 1.3, "O": -1.29}}, "edge_states_in_HSE06": {"highest_filled": {"atoms_that_it_is_spread_over": 5, "percent_on": {"In": 2, "Ga": 0, "Zn": 9, "O": 89}}, "lowest_empty": {"atoms_that_it_is_spread_over": 153, "percent_on": {"In": 30, "Ga": 6, "Zn": 14, "O": 50}}}, "warnings_on_these_values": ["permittivities: soft_polar_mode"], "values": {"gap, in eV": {"r²SCAN": 1.17, "TASK": 2.09, "HSE06": 2.23, "HISS": 3.18, "DD-PBE0": 3.02, "DD-RSH-CAM": 3.8, "G₀W₀ on r²SCAN": 2.51}, "valence edge against a reference at the O atoms, in eV": {"r²SCAN": -10.23, "TASK": -10.75, "HSE06": -11.02, "HISS": -12.08, "DD-PBE0": -11.5, "DD-RSH-CAM": -12.31}, "conduction edge against a reference at the O atoms, in eV": {"r²SCAN": -9.05, "TASK": -8.65, "HSE06": -8.79, "HISS": -8.9, "DD-PBE0": -8.49, "DD-RSH-CAM": -8.52}, "electron's effective mass, in m₀": {"r²SCAN": 0.21, "TASK": 0.264, "HSE06": 0.237}, "optical permittivity ε∞": {"r²SCAN": 4.31, "DD-PBE0": 3.88}, "ions' part of the static permittivity": {"r²SCAN": 13.6}, "density, in g/cm³": {"r²SCAN": 6.26}, "mean In–O bond, in Å": {"r²SCAN": 2.195}, "mean Ga–O bond, in Å": {"r²SCAN": 1.884}, "mean Zn–O bond, in Å": {"r²SCAN": 2.009}, "mean number of bonds of In": {"r²SCAN": 5.67}, "mean number of bonds of Ga": {"r²SCAN": 4.25}, "mean number of bonds of Zn": {"r²SCAN": 4.17}, "mean number of bonds of O": {"r²SCAN": 3.7}}, "ageing_in_r²SCAN": {"trials": 360, "of_which_lowered_the_cell": 0, "lower_forms_taken": 0, "each_cell's_fall_in_energy_eV": [0.0], "like_trials_afterwards_at_random_sites": 24, "falls_of_over_0.04_eV_in_those": []}, "note_on_the_runs": "A run of the ageing, or of its test, holds dozens to hundreds of relaxations, of which only the longest gives the steps and atoms below. A figure in a warning there is one run's.", "run_times": ["anneals by molecular dynamics, and relaxations with a learned potential, and not DFT, 7 runs (168 atoms): 125 to 1,118 s each on one shared H100.", "r²SCAN relaxation of the atoms and the volume, in our DFT code (168 atoms): 20 s on one H200.", "r²SCAN relaxations that age the cell, in our DFT code, 2 runs (167 to 168 atoms): 154 to 1,214 s each on one H200.", "permittivities by perturbation theory, in r²SCAN and then DD-PBE0, in our DFT code (168 atoms): 177 s on one H200.", "single points in r²SCAN, TASK, HSE06, HISS, DD-PBE0, DD-RSH-CAM, with the search for lower states, in our DFT code (168 atoms): 186 s on one H200.", "G₀W₀ on r²SCAN, in our DFT code (168 atoms): 40 s on one H200.", "effective masses by perturbation theory, in r²SCAN, TASK and HSE06, in our DFT code (168 atoms): 28 s on one H200.", "r²SCAN relaxations that test the cell's ageing, in our DFT code (167 atoms): 94 s on one H200."]}